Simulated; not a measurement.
{"formula": "Lu(ClO4)3·3H2O", "space_group": "P-1", "property": "relaxed structure and formation energy", "method": {"name": "r²SCAN+rVV10", "program": "dft", "known_error": "On molecular and organic crystals with hydrogen in our tests, none with a Hubbard U, it put 14 formation energies 0.1 eV per atom below their measured enthalpies, and made volumes 5% too small, on average. Its competing phases and elements may have used any of our builds. Put on one zero, their energies agreed within 0.13 meV per atom in nine of ten, but about one magnetic run in fifty ended in another state."}, "notes": ["The hull is built from a list of measured and predicted phases of these elements, in the same method. Most of those were relaxed by a learned potential and then loosely by DFT, which in a few left the potential's cell as it was.", "The formation energy leaves out zero-point energy, which matters with so much hydrogen.", "A label such as H1 counts that element's sites, in the structure's order.", "Our list of phases has no other structure of this formula, so none was compared.", "The gap in r²SCAN+rVV10 is typically 20 to 30% too narrow, by our tests."], "values": {"formation_energy_eV_per_atom": -0.812, "energy_above_hull_meV_per_atom": 58, "cohesive_energy_eV_per_atom": 3.42, "band_gap_eV": 6.51, "gap_is_direct": false, "least_direct_gap_eV": 6.53, "density_g_per_cm3": 3.19, "volume_Å3_per_atom": 11.0, "magnetic_order": "none", "dimensions_of_bonding": 1, "is_polar": false, "nearest_neighbours_Å": {"H–O": 0.97, "Cl–O": 1.42, "Lu–O": 2.22}, "neighbours": {"Lu": "8 O at 2.22 to 2.41 Å [LuO₈ triangular dodecahedron]", "H1, H2, H3, H4 and H5": "1 O at 0.97 Å, facing 1 O at 1.82 to 1.98 Å (O–H···O 142 to 172°)", "H6": "1 O at 0.97 Å, facing 1 O at 2.06 Å (O–H···O 133°)", "Cl1, Cl2 and Cl3": "4 O at 1.42 to 1.48 Å", "O1, O7 and O15": "2 H at 0.97 Å (106 to 108° apart) and 1 Lu at 2.22 to 2.24 Å", "O2, O4, O8, O9, O11, O12 and O14": "1 Cl at 1.42 to 1.44 Å", "O3, O5, O6, O10 and O13": "1 Cl at 1.46 to 1.48 Å and 1 Lu at 2.25 to 2.41 Å"}, "lowest_mixture_of_other_formulas": [{"formula": "O2", "space_group": "C2/m", "share_of_atoms": 0.456, "formation_energy_eV_per_atom": -0.068, "structure_is_from": "the Materials Project"}, {"formula": "LuCl3·6H2O", "space_group": "P2/c", "share_of_atoms": 0.352, "formation_energy_eV_per_atom": -1.408, "structure_is_by_analogy": true}, {"formula": "Lu(OH)2Cl", "space_group": "Pnma", "share_of_atoms": 0.144, "formation_energy_eV_per_atom": -2.32, "structure_is_from": "the Materials Project"}, {"formula": "Cl2", "space_group": "Cmce", "share_of_atoms": 0.048, "formation_energy_eV_per_atom": -0.207, "structure_is_from": "the Materials Project"}], "energy_above_that_mixture_meV_per_atom": 58}, "structure": {"cell": {"a": 7.348, "b": 8.25, "c": 10.312, "alpha": 80.01, "beta": 79.74, "gamma": 64.03}, "sites": [["Lu", "2i", 0.2025, 0.4955, 0.2443], ["H", "2i", 0.0575, 0.7767, 0.0199], ["H", "2i", 0.1319, 0.2401, 0.8935], ["H", "2i", 0.1179, 0.6918, 0.4787], ["H", "2i", 0.2358, 0.768, 0.3624], ["H", "2i", 0.3897, 0.7901, 0.8036], ["H", "2i", 0.4241, 0.7672, 0.6517], ["Cl", "2i", 0.0467, 0.1451, 0.2589], ["Cl", "2i", 0.277, 0.2742, 0.5724], ["Cl", "2i", 0.4947, 0.2779, 0.9461], ["O", "2i", 0.0142, 0.7213, 0.1034], ["O", "2i", 0.0287, 0.9069, 0.8389], ["O", "2i", 0.0933, 0.3, 0.1946], ["O", "2i", 0.1082, 0.7976, 0.6304], ["O", "2i", 0.1482, 0.404, 0.6679], ["O", "2i", 0.1733, 0.3315, 0.4512], ["O", "2i", 0.1828, 0.6761, 0.3882], ["O", "2i", 0.2312, 0.0016, 0.301], ["O", "2i", 0.2952, 0.0973, 0.6236], ["O", "2i", 0.3464, 0.4259, 0.0212], ["O", "2i", 0.3408, 0.8387, 0.9775], ["O", "2i", 0.3973, 0.1791, 0.9093], ["O", "2i", 0.4255, 0.6407, 0.1738], ["O", "2i", 0.4685, 0.2863, 0.5417], ["O", "2i", 0.488, 0.7259, 0.7329]], "relaxed_in": "r²SCAN+rVV10", "before_relaxation": {"source": "a calculated one from the Materials Project", "space_group": "P-1", "cell": {"a": 7.572, "b": 8.502, "c": 10.654, "alpha": 79.67, "beta": 78.4, "gamma": 63.82}, "sites": [["Lu", "2i", 0.2166, 0.4834, 0.2471], ["H", "2i", 0.0537, 0.7917, 0.0504], ["H", "2i", 0.108, 0.2817, 0.8948], ["H", "2i", 0.1447, 0.6736, 0.4748], ["H", "2i", 0.1957, 0.7827, 0.3477], ["H", "2i", 0.3665, 0.791, 0.7959], ["H", "2i", 0.4273, 0.7637, 0.6482], ["Cl", "2i", 0.0356, 0.1573, 0.2561], ["Cl", "2i", 0.2694, 0.2737, 0.5706], ["Cl", "2i", 0.4867, 0.288, 0.9445], ["O", "2i", 0.0211, 0.7103, 0.1178], ["O", "2i", 0.0486, 0.8749, 0.8423], ["O", "2i", 0.0975, 0.3028, 0.199], ["O", "2i", 0.1133, 0.7871, 0.6323], ["O", "2i", 0.137, 0.4088, 0.6579], ["O", "2i", 0.1844, 0.3262, 0.4463], ["O", "2i", 0.1902, 0.6689, 0.382], ["O", "2i", 0.2108, 0.0033, 0.2903], ["O", "2i", 0.2732, 0.1046, 0.6225], ["O", "2i", 0.3454, 0.4259, 0.0273], ["O", "2i", 0.3502, 0.8363, 0.9884], ["O", "2i", 0.383, 0.203, 0.904], ["O", "2i", 0.4372, 0.6234, 0.1708], ["O", "2i", 0.4625, 0.275, 0.5468], ["O", "2i", 0.4792, 0.7343, 0.7307]]}}, "notes_on_the_results": {"notes": ["DFT reaches this structure both by itself and after a learned potential has taken the relaxation's first steps. No distortion of lower symmetry was looked for, except any that an order of spins or orbitals brings, so the crystal may be unstable against one.", "Through its 8 O, Lu shares corners with 5 Cl. Through its 4 O, Cl1 shares a corner with 1 Lu. Through their 4 O, Cl2 and Cl3 each share corners with 2 Lu.", "The strongest bonds, judged by their lengths, form chains, and the shortest contact between those is H–O at 1.82 Å. Between atoms other than H it is O–O at 2.72 Å.", "The formation energy is relative to hcp Lu (ferromagnetic in r²SCAN+rVV10, unlike the real metal; the moments lower that metal by about 25 meV per Lu atom), H₂ molecules, Cl₂ molecules and O₂ molecules.", "The relaxed crystal is itself among the listed phases, one from the Materials Project, and the Materials Project or the COD lists a sample in its space group.", "No moments survive from a start with parallel spins.", "The band gap is indirect, from the zone-boundary point k = (0, 0.5, 0) to Γ. The least direct gap lies at Γ. Here k is in the reciprocal axes of the conventional cell."]}, "run_times": {"relaxation_and_ground_state": ["The learned potential PET-MAD, first guess at the structure, which DFT may not use (50 atoms): 29 s on 4 vCPUs (AMD EPYC).", "r²SCAN+rVV10 single point, 2 runs (50 atoms, 18 k-points, spin-polarised): 15 to 18 s each on 16 vCPUs (AMD EPYC).", "r²SCAN+rVV10 relaxation, 3 runs (50 atoms): from 26 s (75 k-points, 2 steps) to 35 s (18 k-points, 12 steps) on 16 vCPUs (AMD EPYC), summing to 89 s.", "r²SCAN+rVV10 single point with band energies, 2 runs (50 atoms, 18 k-points): 18 s (bands at 29 k-points) and 34 s (bands at 93 k-points) on 16 vCPUs (AMD EPYC).", "Together these used 48 vCPU-minutes."]}}